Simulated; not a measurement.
{"property": "binding energies and charge levels of a defect pair", "host": "θ-Al₂O₃", "formula": "Al2O3", "space_group": "C2/m", "defect": "a vacancy of Al next to an interstitial H", "symbol": "v_Al–H_i", "method": "The defects' values and the gaps are calculated by DFT, and not measured. The main ones are the hybrid HSE06's, with PBE0's and r²SCAN's beside them where those were obtained. The program is the DFT code, a plane-wave PAW code, at 420 eV, with one mean-value k-point in each supercell. In every functional the cell is held at r²SCAN's lattice, and the host's sites and the distances between them are r²SCAN's. At each charge r²SCAN relaxed many starts in the small cell (sites, bonds made or broken, spins and random moves), and the best of those in the main cell. HSE06 then relaxed the best few at the charges that might be stable, with further starts where a carrier might settle on one atom. PBE0, whose gap is wider, relaxed HSE06's lowest states again. Charged cells have Kumagai and Oba's correction (Phys. Rev. B 89, 195205), by our own code, with the static permittivity. Band edges are the perfect crystal's in the same functional, a hybrid's from a coarse mesh plus r²SCAN's change to a fine one, and they aren't shifted to the measured gap. As a check of the size, r²SCAN's lowest structures were relaxed again in the large cell. There is no spin–orbit coupling, dispersion term or vibrational energy. Each run's spin is collinear and fixed. Open shells with no net spin were tried only on dangling bonds in a covalent crystal, or where some moments had turned over by themselves. Holes on separate anions were mostly tried only with parallel spins, so their net spin is undecided.", "known_error": "Against 60 measured levels of pairs, most of them in Si and none a deep one in an oxide, this method's HSE06 missed by 0.09 eV on average and by at most 0.42, so close levels or spins may be in the wrong order, and 14 of the 60 came out metastable or at or beyond a band's edge. Against 18 measured binding energies HSE06 missed by 0.21 eV on average and by at most 0.74, nearly always binding too strongly. Other functionals' values weren't checked against measurements. Levels in wide-gap oxides and nitrides are probably less sure, since they move with the share of exact exchange. The large cell moved about 95% of r²SCAN's levels and bindings by 0.09 eV or less, though it tends to move a layered host's further. Searching 61 defects again, with three times the random moves, found a lower state in HSE06 for 5 of them, by 0.2 to 0.5 eV, and at 7 of 183 stable charges.", "definitions": "The two parts are nearest neighbours of their kinds of site, and an interstitial lies beside its partner or on an atom beside it. A binding energy is the separate parts' energy less the pair's, so it's positive where they attract. At a fixed charge the parts share it in the cheapest way that their counted states allow, which may leave a hole (h⁺) or an electron (e⁻) to the crystal. At a given Fermi level each has its own stable charge, and electrons come and go at that level. A neutral defect is the lowest of its neutral state and its charged ones with their carriers given to the crystal, at the band's edge or self-trapped. Each charge has the lowest sites, shape and spin that were found for it, so a level may join states on unlike sites. Levels are thermodynamic. Stable charges, structures and unlabelled values are HSE06's. A level at or just beyond an edge is of a localised state, and may lie inside the real gap, above all where HSE06's is too narrow. Another functional's values are for the same charges, from its own valence band, and may lie outside its own gap. They're left out where no such state was obtained in it, or its lowest isn't counted. A state isn't counted if a carrier has over 30% of its weight spread on the far half of the atoms, so shallow, hydrogen-like levels are missing, and such a donor or acceptor shows as charged across the gap. Nor is one in which the host breaks down at an extreme charge, by joining its anions with more holes than the parts bring or by further atoms leaving their sites, though most that have a milder charge's shape do count, as do most pairs with v_O at +2. Such states weren't searched in full. A state's energy is its cell's less the perfect cell's, with its electrons exchanged at the valence band's top and no reservoir for its atoms. Its nearest atoms are in Å from its middle. An atom's moment is the spin in its share of the cell, which can be a neighbour's dangling bond's. A small v is a vacancy.", "notes_with_values_in_HSE06_unless_they_name_another_method": ["Some of these results are doubtful; see the notes after them."], "band_gap_eV": {"HSE06": 6.57, "PBE0": 7.32, "r2SCAN": 5.55}, "binding_energies": {"at_fixed_charge": [{"reaction": "v_Al(0) + H_i(+1) → v_Al–H_i(+1)", "binding_eV": {"HSE06": 0.96, "PBE0": 0.94}}, {"reaction": "v_Al(-1) + H_i(+1) → v_Al–H_i(0)", "binding_eV": {"HSE06": 1.8, "PBE0": 1.79, "r2SCAN": 1.94, "r2SCAN_in_the_large_cell": 1.93}}, {"reaction": "v_Al(-2) + H_i(+1) → v_Al–H_i(-1)", "binding_eV": {"HSE06": 2.65, "PBE0": 2.66, "r2SCAN": 2.75, "r2SCAN_in_the_large_cell": 2.71}}, {"reaction": "v_Al(-3) + H_i(+1) → v_Al–H_i(-2)", "binding_eV": {"HSE06": 3.14, "PBE0": 3.14, "r2SCAN": 3.14, "r2SCAN_in_the_large_cell": 3.24}}, {"reaction": "v_Al(-3) + H_i(-1) → v_Al–H_i(-4)", "binding_eV": {"HSE06": -0.77, "PBE0": -0.77, "r2SCAN": -0.78, "r2SCAN_in_the_large_cell": -0.69}}], "by_fermi_level_in_HSE06": [{"fermi_level": "the valence band's top", "reaction": "v_Al(+2) + H_i(+1) + 2 e⁻ → v_Al–H_i(+1)", "doubt": "Undecided, since in HSE06 it would move by -0.4 eV with the rearranged states that aren't counted.", "binding_eV": {"HSE06": 0.02}}, {"fermi_level": "mid-gap", "reaction": "v_Al(-3) + H_i(+1) → v_Al–H_i(-2)", "binding_eV": {"HSE06": 3.14}}, {"fermi_level": "the conduction band's bottom", "reaction": "v_Al(-3) + H_i(-1) → v_Al–H_i(-4)", "binding_eV": {"HSE06": -0.77}}], "between_neutral_defects_in_HSE06": {"binding_eV": {"HSE06": 6.05}, "with_their_carriers_in_the_crystal": []}}, "stable_charges_in_HSE06": [1, 0, -1, -2, -4], "charge_transition_levels": [{"transition": "(+1/0)", "above_valence_band_eV": {"HSE06": 0.32, "PBE0": 0.7}, "below_conduction_band_in_HSE06_eV": 6.25}, {"transition": "(0/-1)", "above_valence_band_eV": {"HSE06": 1.04, "PBE0": 1.42, "r2SCAN": 0.35, "r2SCAN_in_the_large_cell": 0.33}, "below_conduction_band_in_HSE06_eV": 5.53}, {"transition": "(-1/-2)", "above_valence_band_eV": {"HSE06": 1.91, "PBE0": 2.31, "r2SCAN": 1.2, "r2SCAN_in_the_large_cell": 1.17}, "below_conduction_band_in_HSE06_eV": 4.66}, {"transition": "(-2/-4)", "above_valence_band_eV": {"HSE06": 6.3, "PBE0": 6.69, "r2SCAN": 5.42, "r2SCAN_in_the_large_cell": 5.42}, "below_conduction_band_in_HSE06_eV": 0.27}], "levels_of_metastable_charges_between": [{"transition": "(-3/-4)", "above_valence_band_eV": {"HSE06": 4.34, "r2SCAN": 3.57}, "below_conduction_band_in_HSE06_eV": 2.23}], "parts_alone": {"v_Al": {"stable_charges_in_HSE06": [2, 1, 0, -1, -2, -3], "charge_transition_levels": [{"transition": "(+2/+1)", "above_valence_band_eV": {"HSE06": 0.08, "PBE0": 0.46}, "below_conduction_band_in_HSE06_eV": 6.49}, {"transition": "(+1/0)", "above_valence_band_eV": {"HSE06": 0.86, "PBE0": 1.25}, "below_conduction_band_in_HSE06_eV": 5.71}, {"transition": "(0/-1)", "above_valence_band_eV": {"HSE06": 1.17, "PBE0": 1.55, "r2SCAN": 0.45, "r2SCAN_in_the_large_cell": 0.44}, "below_conduction_band_in_HSE06_eV": 5.4}, {"transition": "(-1/-2)", "above_valence_band_eV": {"HSE06": 1.88, "PBE0": 2.29, "r2SCAN": 1.16, "r2SCAN_in_the_large_cell": 1.11}, "below_conduction_band_in_HSE06_eV": 4.69}, {"transition": "(-2/-3)", "above_valence_band_eV": {"HSE06": 2.4, "PBE0": 2.8, "r2SCAN": 1.58, "r2SCAN_in_the_large_cell": 1.7}, "below_conduction_band_in_HSE06_eV": 4.16}]}, "H_i": {"stable_charges_in_HSE06": [1, -1], "charge_transition_levels": [{"transition": "(+1/-1)", "above_valence_band_eV": {"HSE06": 4.34, "PBE0": 4.74, "r2SCAN": 3.46, "r2SCAN_in_the_large_cell": 3.46}, "below_conduction_band_in_HSE06_eV": 2.23}], "levels_of_metastable_charges_between": [{"transition": "(+1/0)", "above_valence_band_eV": {"HSE06": 5.41, "r2SCAN": 4.41}, "below_conduction_band_in_HSE06_eV": 1.15}, {"transition": "(0/-1)", "above_valence_band_eV": {"HSE06": 3.27, "r2SCAN": 2.51}, "below_conduction_band_in_HSE06_eV": 3.3}]}}, "states": [{"method": "HSE06", "charge": 2, "stable_for_fermi_levels_eV": null, "net_spin_μB": 4, "structure": "One Al lies between the sites, with 6 O at 1.83 to 2.00 Å. One H lies between the sites, with 1 O at 0.96 Å. A 4-fold site of Al is empty, 1.81 Å from the Al and 0.92 Å from the H. A 4-fold site of Al is empty, 1.68 Å from the Al and 4.40 Å from the H. The two empty sites are 3.49 Å apart. Those two atoms are 2.72 Å apart. Its largest moments, in μB, are 0.92 on O, 0.76 on O, 0.49 on O, 0.47 on O, 0.47 on O and 0.45 on O.", "energy_eV": {"HSE06": 531.124}, "of_which_Kumagai_Oba_correction_eV": 0.509}, {"method": "HSE06", "charge": 1, "stable_for_fermi_levels_eV": [0.0, 0.32], "net_spin_μB": 3, "structure": "One Al lies between the sites, with 6 O at 1.84 to 1.96 Å. One H lies between the sites, with 1 O at 0.96 Å. A 4-fold site of Al is empty, 1.78 Å from the Al and 1.10 Å from the H. A 4-fold site of Al is empty, 1.70 Å from the Al and 4.56 Å from the H. The two empty sites are 3.49 Å apart. Those two atoms are 2.86 Å apart. Its largest moments, in μB, are 0.91 on O, 0.48 on O, 0.48 on O, 0.47 on O and 0.47 on O.", "energy_eV": {"HSE06": 530.623}, "of_which_Kumagai_Oba_correction_eV": 0.079, "nearest_atoms": ["Al 0.36 0.00 0.64", "H -1.01 0.00 -1.87", "O -0.76 0.00 -2.79", "O 1.36 0.00 3.98", "O 0.61 -1.45 -0.49", "O 0.61 1.45 -0.49", "O 0.05 -1.46 1.72", "O 0.04 1.46 1.72", "O -1.58 0.00 0.37", "O 2.25 0.00 0.83", "Al -0.43 -1.48 -3.88", "Al -0.43 1.49 -3.87", "O -3.13 -1.45 -1.51", "O -3.13 1.45 -1.51"], "next_state_found": {"method": "HSE06", "higher_by_eV": {"HSE06": 0.06}, "net_spin_μB": 1, "structure": "One Al lies between the sites, with 6 O at 1.81 to 2.01 Å. One Al lies between the sites, with 6 O at 1.81 to 1.98 Å. One Al lies between the sites, with 6 O at 1.85 to 1.91 Å. One H lies between the sites, with 1 O at 0.97 Å. A 4-fold site of Al is empty, 1.70 Å from the Al and 4.31 Å from the Al. A 4-fold site of Al is empty, 1.65 Å from the Al and 4.37 Å from the Al. A 4-fold site of Al is empty, 1.84 Å from the Al, 4.42 Å from the Al and 1.74 Å from the Al. A 4-fold site of Al is empty, 4.43 Å from the Al, 1.79 Å from the Al and 1.76 Å from the Al. Its largest moments, in μB, are 0.91 on O, 0.91 on O, -0.54 on O and -0.44 on O. With opposed moments it may be a broken-symmetry stand-in, in which case the true spin state and the gaps to other spins may differ."}}, {"method": "HSE06", "charge": 0, "stable_for_fermi_levels_eV": [0.32, 1.04], "net_spin_μB": 2, "structure": "One Al lies between the sites, with 6 O at 1.81 to 1.97 Å. One H lies between the sites, with 1 O at 0.96 Å. A 4-fold site of Al is empty, 1.80 Å from the Al and 0.92 Å from the H. A 4-fold site of Al is empty, 1.70 Å from the Al and 4.37 Å from the H. The two empty sites are 3.49 Å apart. Those two atoms are 2.68 Å apart. Its largest moments, in μB, are 0.90 on O, 0.50 on O and 0.46 on O.", "energy_eV": {"HSE06": 530.945}, "of_which_Kumagai_Oba_correction_eV": 0, "nearest_atoms": ["Al 0.20 0.07 0.66", "H -0.57 0.04 -1.90", "O -0.91 -0.04 -2.80", "O 0.49 1.32 -0.65", "O -0.15 1.35 1.89", "O 0.46 -1.48 -0.46", "O -0.09 -1.49 1.71", "O 1.29 -0.05 4.02", "O -1.74 -0.05 0.41", "O 2.11 -0.05 0.83", "Al -0.56 1.44 -3.88", "Al -0.57 -1.52 -3.87"], "next_state_found": {"method": "HSE06", "higher_by_eV": {"HSE06": 0.34}, "net_spin_μB": 2, "structure": "One Al lies between the sites, with 6 O at 1.82 to 2.00 Å. One Al lies between the sites, with 6 O at 1.82 to 2.00 Å. One Al lies between the sites, with 6 O at 1.77 to 1.93 Å. One H lies between the sites, with 1 O at 0.97 Å. A 4-fold site of Al is empty, 1.62 Å from the Al and 4.33 Å from the Al. A 4-fold site of Al is empty, 1.64 Å from the Al and 4.34 Å from the Al. A 4-fold site of Al is empty, 1.85 Å from the Al, 4.43 Å from the Al and 1.68 Å from the Al. A 4-fold site of Al is empty, 4.44 Å from the Al, 1.87 Å from the Al and 1.82 Å from the Al. Its largest moments, in μB, are 0.90 on O and 0.90 on O."}}, {"method": "HSE06", "charge": -1, "stable_for_fermi_levels_eV": [1.04, 1.91], "net_spin_μB": 1, "structure": "One Al lies between the sites, with 6 O at 1.87 to 1.97 Å. One H lies between the sites, with 1 O at 0.97 Å. A 4-fold site of Al is empty, 1.79 Å from the Al and 0.93 Å from the H. A 4-fold site of Al is empty, 1.69 Å from the Al and 4.36 Å from the H. The two empty sites are 3.49 Å apart. Those two atoms are 2.68 Å apart. Its largest moments, in μB, are 0.90 on O.", "energy_eV": {"HSE06": 531.981}, "of_which_Kumagai_Oba_correction_eV": 0.317, "nearest_atoms": ["Al 0.18 0.00 0.67", "H -0.51 0.01 -1.91", "O -0.91 0.01 -2.79", "O 0.48 -1.37 -0.62", "O 0.48 1.36 -0.63", "O -0.17 1.38 1.88", "O -0.17 -1.39 1.88", "O 1.31 -0.01 4.05", "O 2.11 0.00 0.83", "O -1.78 0.00 0.41", "Al -0.58 1.49 -3.86", "Al -0.58 -1.47 -3.87"], "next_state_found": {"method": "HSE06", "higher_by_eV": {"HSE06": 0.1}, "net_spin_μB": 1, "structure": "One Al lies between the sites, with 6 O at 1.84 to 1.95 Å. One Al lies between the sites, with 6 O at 1.80 to 1.95 Å. One Al lies between the sites, with 6 O at 1.82 to 1.98 Å. One H lies between the sites, with 1 O at 0.96 Å. A 4-fold site of Al is empty, 4.32 Å from the Al and 1.62 Å from the Al. A 4-fold site of Al is empty, 1.69 Å from the Al and 4.35 Å from the Al. A 4-fold site of Al is empty, 1.80 Å from the Al, 1.76 Å from the Al and 4.44 Å from the Al. A 4-fold site of Al is empty, 4.40 Å from the Al, 1.73 Å from the Al and 1.86 Å from the Al. Its largest moments, in μB, are 0.90 on O."}}, {"method": "HSE06", "charge": -2, "stable_for_fermi_levels_eV": [1.91, 6.3], "net_spin_μB": 0, "structure": "One Al lies between the sites, with 6 O at 1.86 to 1.95 Å. One Al lies between the sites, with 6 O at 1.80 to 2.10 Å. One H lies between the sites, with 1 O at 0.96 Å. A 4-fold site of Al is empty, 1.74 Å from the Al, 4.53 Å from the Al and 0.92 Å from the H. A 4-fold site of Al is empty, 1.75 Å from the Al, 1.95 Å from the Al and 4.37 Å from the H. A 4-fold site of Al is empty, 4.35 Å from the Al, 1.55 Å from the Al and 6.50 Å from the H.", "energy_eV": {"HSE06": 533.889}, "of_which_Kumagai_Oba_correction_eV": 0.94, "nearest_atoms": ["Al 0.59 0.01 -0.71", "Al -0.19 -0.01 2.21", "H -0.15 0.00 -3.23", "O -0.51 0.01 -4.13", "O 0.25 -1.31 0.64", "O 0.25 1.31 0.64", "O 0.90 -1.38 -1.91", "O -1.82 0.00 1.44", "O 0.89 1.41 -1.91", "O -0.37 1.44 3.34", "O -0.38 -1.45 3.34", "O -1.34 0.00 -0.98", "O 1.58 -0.01 2.72", "O 2.51 0.01 -0.49", "O -2.83 -0.01 4.53", "Al -0.17 1.49 -5.19", "Al -0.16 -1.48 -5.20"], "next_state_found": {"method": "HSE06", "higher_by_eV": {"HSE06": 0.47}, "net_spin_μB": 0, "structure": "One Al lies between the sites, with 6 O at 1.86 to 1.99 Å. One H lies between the sites, with 1 O at 0.97 Å. A 4-fold site of Al is empty, 1.80 Å from the Al and 0.93 Å from the H. A 4-fold site of Al is empty, 1.69 Å from the Al and 4.36 Å from the H. The two empty sites are 3.49 Å apart. Those two atoms are 2.68 Å apart."}}, {"method": "HSE06", "charge": -3, "stable_for_fermi_levels_eV": null, "net_spin_μB": 1, "structure": "One Al lies between the sites, with 6 O at 1.79 to 2.06 Å. One Al lies between the sites, with 6 O at 1.83 to 1.98 Å. One H lies between the sites, with 1 O at 1.39 Å. A 4-fold site of Al is empty, 4.50 Å from the Al, 1.67 Å from the Al and 5.80 Å from the H. A 4-fold site of Al is empty, 1.94 Å from the Al, 1.81 Å from the Al and 2.42 Å from the H. A 4-fold site of Al is empty, 1.55 Å from the Al, 4.40 Å from the Al and 4.43 Å from the H. Its largest moments, in μB, are 0.49 on H and 0.19 on O.", "energy_eV": {"HSE06": 542.152}, "of_which_Kumagai_Oba_correction_eV": 1.765}, {"method": "HSE06", "charge": -4, "stable_for_fermi_levels_eV": [6.3, 6.57], "net_spin_μB": 0, "structure": "One Al lies between the sites, with 6 O at 1.79 to 2.14 Å. One Al lies between the sites, with 6 O at 1.84 to 1.98 Å. One H lies between the sites, with 2 Al at 1.62 Å. A 4-fold site of Al is empty, 4.58 Å from the Al, 1.69 Å from the Al and 6.23 Å from the H. A 4-fold site of Al is empty, 2.03 Å from the Al, 1.80 Å from the Al and 2.92 Å from the H. A 4-fold site of Al is empty, 1.47 Å from the Al, 4.38 Å from the Al and 4.91 Å from the H.", "energy_eV": {"HSE06": 546.49}, "of_which_Kumagai_Oba_correction_eV": 3.108, "nearest_atoms": ["Al -0.85 -0.01 1.25", "Al -0.01 0.01 -1.76", "H 2.88 0.00 1.81", "Al 3.81 1.29 2.10", "Al 3.81 -1.29 2.10", "O -0.35 1.31 -0.36", "O -0.36 -1.32 -0.37", "O -2.44 0.00 0.44", "O -1.01 1.44 2.36", "O 0.87 -0.01 1.73", "O 0.34 -1.41 -2.88", "O -1.01 -1.47 2.35", "O 0.34 1.44 -2.88", "O -1.93 0.00 -1.98", "O 1.94 0.01 -1.49", "O -1.20 0.00 -5.17", "O -3.44 0.00 3.52", "O 3.56 -1.52 0.35", "O 3.55 1.51 0.34", "O 4.99 0.00 2.48", "O 2.58 -1.51 3.47", "O 2.58 1.50 3.48"], "next_state_found": {"method": "HSE06", "higher_by_eV": {"HSE06": 0.07}, "net_spin_μB": 0, "structure": "One Al lies between the sites, with 6 O at 1.87 to 1.95 Å. One Al lies between the sites, with 6 O at 1.79 to 2.13 Å. One Al lies between the sites, with 4 O at 1.76 to 1.80 Å. One H lies between the sites, with 2 Al at 1.62 to 1.63 Å. A 4-fold site of Al is empty, 4.32 Å from the Al and 1.31 Å from the Al. A 4-fold site of Al is empty, 1.71 Å from the Al, 4.53 Å from the Al and 2.19 Å from the Al. A 4-fold site of Al is empty, 4.36 Å from the Al and 1.55 Å from the Al. A 4-fold site of Al is empty, 1.77 Å from the Al, 1.95 Å from the Al and 4.73 Å from the Al."}}], "search": {"charges_tried": [-6, -5, -4, -3, -2, -1, 0, 1, 2], "r2SCAN_relaxations_in_the_small_cell": 615, "r2SCAN_relaxations_in_the_main_cell": 60, "HSE06_relaxations": 41}, "host_crystal": {"lattice": "relaxed in r²SCAN", "primitive_cell_Å": ["0.0000 2.9092 0.0000", "-1.3529 0.0000 5.4543", "5.9033 -1.4546 -0.0127"], "atoms_Å": ["Al 0.6674 0.0000 1.6106", "Al 3.8830 1.4546 3.8310", "Al 3.7904 0.0000 0.9883", "Al 0.7599 1.4546 4.4533", "O 1.0732 0.0000 3.3170", "O 3.4771 1.4546 2.1246", "O 1.9574 0.0000 0.3608", "O 2.5929 1.4546 5.0808", "O 4.8216 0.0000 4.1177", "O -0.2713 1.4546 1.3239"], "static_permittivity_in_r2SCAN_xx_yy_zz": [8.1, 8.5, 8.4], "supercells": {"small": {"atoms": 100, "nearest_image_Å": 10.2}, "main": {"atoms": 190, "nearest_image_Å": 12.9, "matrix": [[4, -1, 0], [1, -1, -2], [3, 2, 1]], "k_point": [0.188, 0.353, 0.25]}, "large": {"atoms": 380, "nearest_image_Å": 16.2}}}, "notes_on_the_results": {"notes_with_values_in_HSE06_unless_they_name_another_method": ["v_Al–H_i(+1) has another spin within 0.1 eV, so its spin is undecided.", "v_Al–H_i(-4) has a charge correction of 3.1 eV, so its energy is less sure.", "v_Al–H_i(-4) fits a point charge poorly, so its correction may be off by 0.2 eV, by a rough estimate.", "v_Al(+2) is metastable: in r²SCAN the same atoms are 0.39 eV lower as another defect, which isn't counted and wasn't itself searched. There: One O lies 0.40 Å from a 4-fold site of Al, with 2 O at 1.38 to 1.43 Å. A 3-fold site of O is empty, 1.81 Å from the O. Of the host's other atoms, these have drawn together: Al–O from 3.21 to 2.02 Å. Its largest moments, in μB, are 0.37 on O, 0.29 on O and 0.16 on O.", "v_Al(+2) has another spin within 0.1 eV, so its spin is undecided.", "v_Al(+2) has more bonds between the host's anions than at -3, so its further holes may be held by the rearranged host as much as by the defect.", "v_Al(+1) has more bonds between the host's anions than at -3, so its further holes may be held by the rearranged host as much as by the defect.", "v_Al(0) has another spin within 0.1 eV, so its spin is undecided.", "v_Al(-3) fits a point charge poorly, so its correction may be off by 0.2 eV, by a rough estimate.", "v_Al(+2) has a state in which atoms of the host have joined or left their sites to take the further holes, which isn't counted. It would lie under the less positive charges for a Fermi level below 0.49 eV. The state that is given lies 0.40 eV above it."]}, "run_times": ["search of many r²SCAN relaxations, four at a time, in the small cell, 14 runs (99 to 101 atoms): 835 to 2,860 s each on 16 vCPUs (AMD EPYC).", "r²SCAN relaxation, in the main cell, 61 runs: 33 to 850 s each on 8 vCPUs (AMD EPYC, Intel Xeon).", "HSE06 band edges, in the primitive cell (10 atoms): 11 s on 32 vCPUs (AMD EPYC).", "r²SCAN band edges, in the primitive cell, 2 runs (10 atoms): 6 to 38 s each on 32 vCPUs (AMD EPYC).", "HSE06 relaxation, in the main cell, 42 runs: 5 to 20 s each on one H100.", "r²SCAN relaxation, in the large cell, 6 runs: 4 to 9 s each on one H100.", "PBE0 relaxation, in the main cell, 6 runs: 5 to 10 s each on one H100.", "PBE0 band edges, in the primitive cell (10 atoms): 12 s on 32 vCPUs (AMD EPYC)."]}